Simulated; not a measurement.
{"formula": "Y3Ir2Zn", "space_group": "P4/mmm", "property": "plasma frequency and Fermi velocity", "method": {"name": "r²SCAN", "program": "The DFT code and BoltzTraP2 26.3.1", "known_error": "In our tests on 28 metals, its plasma frequencies missed the measured ones by 13% in the median and were mostly too high, most of all in the magnets Fe and FeSn, at 1.7 and 2.6 times the measured."}, "notes": ["BoltzTraP2 interpolated the bands from 2610 irreducible k-points. The sums over the Fermi surface are at 300 K, without spin–orbit coupling. The plasma frequency is Drude's, unscreened. All electrons are taken to have one mean free path λ, which isn't calculated. Correlations that make electrons heavier are left out."], "values": {"plasma_frequency_eV": 4.74, "rms_fermi_velocity_1e5_m_per_s": 5.77, "resistivity_times_mean_free_path_1e-16_ohm_m2": 13.6, "lowest_plasma_frequency_eV": 3.69, "highest_plasma_frequency_eV": 5.18, "resistivity_times_mean_free_path_along_best_axis_1e-16_ohm_m2": 11.3, "resistivity_times_mean_free_path_along_worst_axis_1e-16_ohm_m2": 22.6}, "structure": {"cell": {"a": 3.455, "c": 10.458}, "sites": [["Y", "1a", 0, 0, 0], ["Y", "2g", 0, 0, 0.321], ["Ir", "2h", 0.5, 0.5, 0.1645], ["Zn", "1d", 0.5, 0.5, 0.5]], "relaxed_in": "r²SCAN", "starting_structure": "a calculated one from the Open Quantum Materials Database"}, "ground_state": {"method": "r²SCAN", "program": "dft", "energy_above_hull_meV_per_atom": 54, "magnetic_order": "none"}, "notes_on_the_results": {"notes": ["The plasma frequency is 5.18 eV in the ab plane and 3.69 along c, with a root mean square of 4.74. On their own k-mesh, these sums have 0.54 states per eV and atom at the Fermi level.", "The resistivity times λ is 11.3 × 10⁻¹⁶ Ω m² in the ab plane and 22.6 along c, with a harmonic mean of 13.6."]}, "run_times": {"this_property": ["r²SCAN single point with band energies, 2 runs (6 atoms, 384 k-points): 11 s (bands at 72 k-points) and 18 s (bands at 168 k-points) on 4 vCPUs (AMD EPYC).", "r²SCAN single point with band energies, 8 runs (6 atoms, 384 k-points): from 7 s (bands at 320 k-points) to 17 s (bands at 1,045 k-points) on 16 vCPUs (AMD EPYC), summing to 84 s.", "BoltzTraP2, band interpolation and Boltzmann transport, 5 runs (6 atoms): from 7 s (8 bands, 385 irreducible k-points) to 56 s (8 bands, 2,610 irreducible k-points) on 4 vCPUs (AMD EPYC), summing to 1.7 min.", "Together these used 31 vCPU-minutes."]}}